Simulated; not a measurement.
{"formula": "La4PtTe2Se", "space_group": "P2/m", "property": "band gap", "method": {"name": "HSE06, without phonons or spin–orbit coupling", "program": "dft", "known_error": "In our tests HSE06 closed several narrow gaps, of up to 0.3 eV, and an optical one of 0.75 eV. A zero can also be false where the real crystal has a lower symmetry."}, "notes": ["The calculation keeps the crystal's symmetry, so it could miss a gap that needs orbitals or charges to order, or atoms to pair."], "values": {"band_gap_eV": 0.0, "band_gap_with_spin_orbit_eV": null}, "structure": {"cell": {"a": 7.749, "b": 4.315, "c": 7.875, "beta": 109.36}, "sites": [["La", "2m", 0.2574, 0, 0.7684], ["La", "2n", 0.2235, 0.5, 0.2142], ["Pt", "1a", 0, 0, 0], ["Te", "1f", 0, 0.5, 0.5], ["Te", "1g", 0.5, 0, 0.5], ["Se", "1e", 0.5, 0.5, 0]], "relaxed_in": "r²SCAN+rVV10", "starting_structure": "a calculated one from the Alexandria database"}, "ground_state": {"method": "r²SCAN+rVV10", "program": "dft", "energy_above_hull_meV_per_atom": 17, "band_gap_eV": 0.0, "band_gap_with_spin_orbit_eV": 0.0, "magnetic_order": "none"}, "notes_on_the_results": {"notes": ["HSE06 with spin–orbit coupling wasn't run, since so plain a metal would have no gap with it either."]}, "run_times": {"this_property": ["HSE06 single point with band energies (8 atoms, 72 k-points, bands at 10 k-points): 44 s on 16 vCPUs (AMD EPYC).", "HSE06 single point (8 atoms, 72 k-points): 31 s on 16 vCPUs (AMD EPYC).", "Together these used 20 vCPU-minutes."]}}